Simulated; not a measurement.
{"material": "amorphous Y₀.₇Hf₀.₃O₁.₆₅ on GaN", "family": "amorphous insulators on GaN and silicon carbide", "design": {"channel": "GaN", "host": "Y", "guest": "Hf", "share": 0.3, "nitrogen": 0}, "what": "one cell of amorphous Y₀.₇Hf₀.₃O₁.₆₅", "formula": "Hf11Y26O61", "method": "Quenched from the melt with the learned potential PET-MAD, which also gave the vibrations, and relaxed with its cell in r²SCAN (our DFT code). The gap with vibrations is from one snapshot, so its difference from the gap at rest is noisy. A gap is at Γ. It passes over one filled level for every 20 anions, and up to as many empty ones that are spread over fewer than ten atoms. The optical permittivity is from r²SCAN in VASP.", "check_against_measurements": {"summary": "Barriers for holes were compared with 18 photoemission values from three groups, mostly of simple oxides on GaN. A change of insulator within one group's values was 0.63 eV off, against 1.03 eV for predicting no change, but among the metal oxides alone it was hardly better than predicting no change. Barriers for electrons failed the same check (1.6 eV off, no better than no change), and oxynitrides, the interface's own dipole and the other properties are unchecked.", "properties": {"barrier for holes": {"bar": "missed, with an error in a change of 0.63 eV, where 0.5 was allowed and predicting no change gives 1.03", "least_change_taken_as_resolved": "0.65 eV"}}, "failed": {"barrier for electrons": "an error in a change of 1.63 eV, against a bar of 0.50 and 1.60 for predicting no change"}}, "known_limit": "Against 12 measured cases on GaN and SiC, ten of this method's conduction edges were within about 0.8 eV, as often high as low. MgO's was about 3 eV too low, and that of an oxide of Al and Ti 1.5 eV too high. So a change in the barrier for electrons between insulators was no better than predicting none.", "caveats": ["By our own rule, a cell is partly crystallised if its cations' strongest Bragg peak is over half a perfect crystal's. Glassy ones have 0.15 to 0.4 of it, and some lie between.", "The hybrid's gaps of these glasses can miss those of real films by about 2 eV either way. Silica's is 9.9 eV against a measured 8.9 (Afanas'ev and Stesmans, 2000), and MgO's barriers on GaN are 2.3 eV for holes and 0.1 for electrons, against a measured 1.2 and 2.8 (Supardan and colleagues, 2019)."], "quench_ps": 13.8, "partly_crystallised": false, "density_g_cm3": 6.262, "optical_permittivity_zz": 3.929, "gap_ev": {"r2scan": 4.299, "hse06": 5.306, "dielectric_dependent_pbe0": 6.087, "dielectric_dependent_pbe0_with_vibrations": 5.716}, "cations": {"Hf": {"anions_around": 5.818, "median_bond_angstrom": 2.096}, "Y": {"anions_around": 6.385, "median_bond_angstrom": 2.294}}, "largest_force_left_ev_angstrom": 0.039, "structure_from_learned_potential": {"lattice_angstrom": [[11.161, 0.0, 0.0], [0.0, 11.161, 0.0], [0.0, 0.0, 11.161]], "sites_fractional": [["O", 0.3036, 0.7481, 0.2031], ["O", 0.2921, 0.5302, 0.4162], ["O", 0.8377, 0.4685, 0.1116], ["O", 0.5984, 0.6716, 0.611], ["Hf", 0.592, 0.2441, 0.8611], ["Y", 0.9957, 0.597, 0.157], ["O", 0.4796, 0.0951, 0.8816], ["Hf", 0.8479, 0.8393, 0.2601], ["Y", 0.1344, 0.4254, 0.3529], ["O", 0.8033, 0.7148, 0.1305], ["O", 0.8115, 0.2065, 0.3908], ["Hf", 0.3548, 0.9076, 0.531], ["O", 0.4705, 0.2036, 0.3488], ["O", 0.4378, 0.0179, 0.1228], ["O", 0.905, 0.5825, 0.8577], ["Hf", 0.6585, 0.7743, 0.4773], ["Y", 0.07, 0.2892, 0.0387], ["O", 0.0903, 0.0359, 0.7022], ["Y", 0.343, 0.6493, 0.0537], ["Y", 0.7716, 0.7624, 0.9313], ["O", 0.8026, 0.6974, 0.3861], ["O", 0.407, 0.9266, 0.7058], ["Y", 0.1503, 0.1902, 0.585], ["O", 0.9522, 0.3429, 0.8908], ["Y", 0.4447, 0.2505, 0.5478], ["Y", 0.3215, 0.3984, 0.8002], ["Y", 0.6374, 0.0917, 0.3688], ["O", 0.3397, 0.9263, 0.352], ["Hf", 0.8, 0.3393, 0.2462], ["O", 0.6908, 0.3033, 0.0058], ["O", 0.8465, 0.064, 0.6345], ["O", 0.2205, 0.2573, 0.9062], ["O", 0.2764, 0.3211, 0.6322], ["Hf", 0.9155, 0.5754, 0.4654], ["Y", 0.7796, 0.1037, 0.0511], ["Y", 0.6075, 0.4873, 0.6672], ["Y", 0.9785, 0.1044, 0.3143], ["O", 0.1459, 0.7779, 0.7402], ["Y", 0.6661, 0.9894, 0.6797], ["O", 0.7261, 0.3641, 0.776], ["O", 0.674, 0.1885, 0.2034], ["Y", 0.1831, 0.6427, 0.579], ["Y", 0.5158, 0.9141, 0.9618], ["Y", 0.7942, 0.2576, 0.5742], ["Y", 0.9788, 0.4513, 0.7101], ["O", 0.9163, 0.4396, 0.3391], ["O", 0.4538, 0.3066, 0.9709], ["O", 0.0661, 0.4755, 0.5325], ["O", 0.5246, 0.4282, 0.4973], ["O", 0.3138, 0.0903, 0.5261], ["O", 0.9723, 0.1034, 0.9779], ["O", 0.9266, 0.2347, 0.1705], ["O", 0.1343, 0.0131, 0.2296], ["O", 0.7718, 0.8499, 0.5901], ["O", 0.0141, 0.7952, 0.1819], ["Y", 0.4753, 0.8496, 0.2392], ["Hf", 0.4649, 0.7344, 0.7378], ["O", 0.2242, 0.009, 0.9717], ["O", 0.9776, 0.2674, 0.6503], ["Y", 0.9359, 0.1386, 0.7935], ["O", 0.7277, 0.117, 0.8402], ["O", 0.6216, 0.1547, 0.5644], ["O", 0.7023, 0.9279, 0.0135], ["O", 0.6146, 0.8257, 0.8061], ["Y", 0.1576, 0.8222, 0.3142], ["O", 0.1094, 0.4383, 0.1584], ["O", 0.5458, 0.6829, 0.3448], ["O", 0.6398, 0.4312, 0.2649], ["O", 0.141, 0.6487, 0.0115], ["O", 0.3049, 0.2331, 0.1505], ["O", 0.5236, 0.7412, 0.0837], ["O", 0.3655, 0.7283, 0.5859], ["O", 0.8112, 0.4689, 0.5764], ["O", 0.1745, 0.8458, 0.5112], ["O", 0.6794, 0.5768, 0.9516], ["O", 0.9784, 0.6807, 0.6019], ["Hf", 0.4585, 0.5298, 0.364], ["Y", 0.2937, 0.111, 0.3021], ["O", 0.8822, 0.9946, 0.1786], ["O", 0.4469, 0.5596, 0.7791], ["O", 0.4985, 0.3208, 0.7273], ["O", 0.0611, 0.6315, 0.3494], ["Y", 0.6487, 0.596, 0.1473], ["O", 0.9538, 0.9188, 0.3978], ["Y", 0.5099, 0.3052, 0.1673], ["Hf", 0.7958, 0.4395, 0.9354], ["Y", 0.0514, 0.9446, 0.0558], ["Hf", 0.0627, 0.677, 0.8587], ["O", 0.1531, 0.5338, 0.7668], ["O", 0.5426, 0.9159, 0.5012], ["O", 0.1326, 0.2202, 0.3885], ["O", 0.678, 0.8986, 0.3116], ["Hf", 0.3398, 0.1495, 0.9965], ["O", 0.9626, 0.8245, 0.9102], ["O", 0.369, 0.7798, 0.8921], ["Y", 0.9729, 0.8854, 0.5921], ["Y", 0.2372, 0.9325, 0.7972], ["O", 0.4375, 0.5014, 0.1835]]}, "structure_after_r2scan": {"lattice_angstrom": [[10.874, -0.064, 0.124], [-0.064, 10.954, 0.314], [0.124, 0.314, 11.7]], "sites_fractional": [["O", 0.2976, 0.7564, 0.1974], ["O", 0.3014, 0.5094, 0.4168], ["O", 0.8276, 0.4717, 0.1195], ["O", 0.5966, 0.6774, 0.6123], ["Hf", 0.5976, 0.2437, 0.8535], ["Y", 0.997, 0.5953, 0.1607], ["O", 0.4725, 0.0953, 0.8764], ["Hf", 0.8487, 0.8333, 0.2635], ["Y", 0.1356, 0.426, 0.3532], ["O", 0.8039, 0.7273, 0.1299], ["O", 0.81, 0.2028, 0.3974], ["Hf", 0.3491, 0.9074, 0.5305], ["O", 0.4631, 0.2192, 0.3524], ["O", 0.4553, 0.0197, 0.1091], ["O", 0.8941, 0.6093, 0.8512], ["Hf", 0.6511, 0.7712, 0.4691], ["Y", 0.0694, 0.2989, 0.0422], ["O", 0.1025, 0.0392, 0.7045], ["Y", 0.3391, 0.6513, 0.0607], ["Y", 0.7793, 0.7693, 0.9332], ["O", 0.7976, 0.6864, 0.3843], ["O", 0.4159, 0.9269, 0.6952], ["Y", 0.1345, 0.2042, 0.5889], ["O", 0.9619, 0.3878, 0.9133], ["Y", 0.4413, 0.2501, 0.5522], ["Y", 0.32, 0.3929, 0.8025], ["Y", 0.6284, 0.0933, 0.3741], ["O", 0.3446, 0.9313, 0.3547], ["Hf", 0.7979, 0.3397, 0.2568], ["O", 0.6991, 0.2887, 0.9957], ["O", 0.8652, 0.0452, 0.6225], ["O", 0.2201, 0.2602, 0.9212], ["O", 0.2754, 0.3149, 0.6449], ["Hf", 0.9156, 0.5642, 0.4651], ["Y", 0.7815, 0.1122, 0.0682], ["Y", 0.6115, 0.4871, 0.6603], ["Y", 0.9757, 0.101, 0.3154], ["O", 0.1415, 0.7853, 0.7321], ["Y", 0.6585, 0.9744, 0.6637], ["O", 0.7288, 0.3953, 0.7915], ["O", 0.6718, 0.1954, 0.2109], ["Y", 0.184, 0.6297, 0.5813], ["Y", 0.5213, 0.9138, 0.9548], ["Y", 0.7953, 0.2368, 0.5835], ["Y", 0.9593, 0.4545, 0.7181], ["O", 0.9182, 0.4419, 0.3371], ["O", 0.4589, 0.3047, 0.9671], ["O", 0.0624, 0.4525, 0.5362], ["O", 0.5343, 0.4268, 0.501], ["O", 0.303, 0.0912, 0.5246], ["O", 0.968, 0.1156, 0.9789], ["O", 0.924, 0.2375, 0.1762], ["O", 0.1367, 0.0213, 0.2271], ["O", 0.7712, 0.8466, 0.5666], ["O", 0.0187, 0.7934, 0.1848], ["Y", 0.4724, 0.8549, 0.2317], ["Hf", 0.4655, 0.731, 0.7401], ["O", 0.23, 0.0015, 0.9702], ["O", 0.9652, 0.2602, 0.6886], ["Y", 0.9337, 0.0935, 0.7967], ["O", 0.7227, 0.1322, 0.7809], ["O", 0.616, 0.1465, 0.5557], ["O", 0.7156, 0.9511, 0.9846], ["O", 0.6214, 0.8224, 0.8049], ["Y", 0.1571, 0.8232, 0.3157], ["O", 0.1177, 0.4406, 0.1658], ["O", 0.5388, 0.6791, 0.3442], ["O", 0.6336, 0.431, 0.2727], ["O", 0.1368, 0.6478, 0.0079], ["O", 0.3129, 0.2273, 0.1519], ["O", 0.5238, 0.7519, 0.0839], ["O", 0.361, 0.7262, 0.5975], ["O", 0.8055, 0.4528, 0.5732], ["O", 0.1727, 0.8346, 0.5043], ["O", 0.6759, 0.5885, 0.9685], ["O", 0.9762, 0.6647, 0.5949], ["Hf", 0.4713, 0.5115, 0.3591], ["Y", 0.286, 0.1211, 0.3155], ["O", 0.8832, 0.994, 0.1828], ["O", 0.4491, 0.553, 0.7795], ["O", 0.5049, 0.3162, 0.7225], ["O", 0.0661, 0.6272, 0.3542], ["Y", 0.6478, 0.6013, 0.1503], ["O", 0.9596, 0.9072, 0.3905], ["Y", 0.5044, 0.3078, 0.1598], ["Hf", 0.791, 0.4493, 0.9453], ["Y", 0.0544, 0.9499, 0.0604], ["Hf", 0.0663, 0.6794, 0.8566], ["O", 0.1472, 0.5353, 0.7636], ["O", 0.5404, 0.9172, 0.4956], ["O", 0.1227, 0.2184, 0.3946], ["O", 0.6747, 0.8997, 0.3085], ["Hf", 0.3442, 0.1456, 0.0027], ["O", 0.9762, 0.8436, 0.9075], ["O", 0.3696, 0.7773, 0.8886], ["Y", 0.9777, 0.8735, 0.5812], ["Y", 0.2448, 0.9365, 0.7989], ["O", 0.4399, 0.505, 0.1781]]}, "run_times": ["r²SCAN and HSE06 on the channel's crystal in our DFT code (4 atoms): 11 s on 16 vCPUs (Intel Xeon).", "melt, quench and vibrations of the glass with PET-MAD, 6 runs (98 atoms): 1,055 to 2,148 s each on 4 vCPUs (AMD EPYC, Intel Xeon).", "r²SCAN relaxation of the glass in our DFT code, 6 runs (98 atoms): 150 to 453 s each on 16 vCPUs (AMD EPYC, Intel Xeon).", "levels of the glass in our DFT code, once with HSE06 and twice with dielectric-dependent PBE0, 6 runs (98 atoms): 297 to 705 s each on 16 vCPUs (AMD EPYC, Intel Xeon).", "melt and quench of the insulator on the channel with PET-MAD, 10 runs (283 atoms): 652 to 1,603 s each on 16 vCPUs (AMD EPYC, Intel Xeon).", "r²SCAN relaxation of the stack in our DFT code, 10 runs (373 atoms): 377 to 908 s each on 16 vCPUs (AMD EPYC, Intel Xeon)."]}